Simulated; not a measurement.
{"formula": "TiOs3Be8", "space_group": "P3m1", "property": "Bader charges", "method": {"name": "r²SCAN, with Bader's analysis of the density", "program": "our DFT code", "known_error": "In our tests on over 100 crystals, our DFT code's and VASP's mean charges of an element differed by 0.01 e in the median, and by about 0.3 e at most, in perchlorates, where our DFT code's match a calculation with all the electrons."}, "notes": ["Sites are numbered by element in the order of the structure's list, and are given only where an element's atoms differ by 0.05 e or more.", "A Bader charge is not an oxidation state: in a salt it's usually smaller, and in an alloy it also counts how the atoms share the space.", "Our own script averages the atoms' charges, and gives any maximum of the density on a bond between two like atoms of a non-metal or metalloid to those atoms.", "Electrons between the atoms, as in an electride, count as an atom's unless the density has a maximum there.", "The values leave out spin–orbit coupling."], "caution": "Some of these results are doubtful; see the notes after them.", "structure": {"cell": {"a": 4.346, "c": 7.127}, "sites": [["Ti", "1a", 0, 0, 0], ["Os", "1a", 0, 0, 0.3651], ["Os", "1b", "1/3", "2/3", 0.4978], ["Os", "1b", "1/3", "2/3", 0.8769], ["Be", "1c", "2/3", "1/3", 0.4348], ["Be", "1c", "2/3", "1/3", 0.9306], ["Be", "3d", 0.496, 0.504, 0.1913], ["Be", "3d", 0.8348, 0.1652, 0.679]], "relaxed_in": "r²SCAN", "starting_structure": "a calculated one from the Alexandria database"}, "values": {"mean_charges_e": {"Ti": 1.42, "Os": -3.27, "Be": null}, "charges_of_unlike_sites_e": {"Os1": -3.31, "Os2": -2.4, "Os3": -4.1}, "mean_basin_volumes_Å3": {"Ti": 8.8, "Os": 25.9, "Be": 2.5}, "electrons_outside_the_atoms_per_formula_unit": null}, "ground_state": {"method": "r²SCAN", "program": "our DFT code", "energy_above_hull_meV_per_atom": 17, "magnetic_order": "none"}, "notes_on_the_results": {"notes": ["The density has maxima away from the nuclei, whose 2.96 electrons per formula unit belong to no atom.", "Some are so faint that a small change of the density could remove them. Be has +1.42 e with them and about +1.25 without, so its charge is not settled.", "The basins leave out 9% of the cell, where the density is under 0.001 electrons per bohr³ or belongs to no atom."]}, "run_times": {"this_property": ["Our DFT code, r²SCAN single point with Bader charges (12 atoms, 972 k-points): 3.1 min on 4 vCPUs (Intel Xeon)."]}}